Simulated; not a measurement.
{"formula": "Fr3InBi2", "space_group": "Ibam", "property": "orbital make-up of the electronic states", "method": {"name": "r²SCAN+rVV10, with Löwdin's projections of the states", "program": "our DFT code", "known_error": "In our tests on 61 crystals, our DFT code and VASP agreed within 0.05 eV on a centre and 1 point on a share nine times in ten, but another choice of orbitals often changes a share by 10 to 60% of itself, and typically moves a centre by 0.1 eV, or by 0.3 for an early metal's d and 0.7 for a metal's p."}, "notes": ["Our DFT code projects the states on free atoms' orbitals, made orthogonal by Löwdin's method, and our own script averages over energy, so counts and shares are approximate.", "A shell's centre is the mean energy of the middle 80% of its filled states, over all its element's atoms, and its marks are the means around their 10% and 90% points. Its count includes its share of the bonds, so a formally empty shell has one too.", "Energies are from the valence-band top, and states are counted down to −17 eV. A shell may have gaps between its marks, so its centre is a mean and needn't be a level. Weight in a distant band can pull a mark far out, and the centre too.", "The shares of the highest filled and the lowest empty state are means over any states that are degenerate with them. Those within 0.3 eV can differ, since a flatter band nearby can outweigh that state.", "These states are calculated without spin–orbit coupling, which would split Bi 6p and In 5p, and could mix or swap the make-up of the band edges.", "The remaining notes are on the crystal's structure and ground state.", "Nearly all the compounds of Fr from which the hull is built are copies of like elements' compounds, so a missing competing phase is likelier than usual.", "Without spin–orbit coupling, the gap in r²SCAN+rVV10 of a compound of Pb, Bi or Po can be far wider than the real one, as it is in PbTe and Bi₂Te₃.", "With spin–orbit coupling a gap in r²SCAN+rVV10 is usually too narrow, so it needn't be nearer the real one than the gap without."], "caution": "Some of these results are doubtful; see the notes after them.", "structure": {"cell": {"a": 9.183, "b": 16.745, "c": 7.874}, "sites": [["Fr", "4a", 0, 0, 0.25], ["Fr", "8j", 0.2192, 0.3294, 0], ["In", "4b", 0.5, 0, 0.25], ["Bi", "8j", 0.1769, 0.5954, 0]], "relaxed_in": "r²SCAN+rVV10", "starting_structure": "a guess, made by putting other elements into another crystal's structure, with its cell estimated from like compounds, by learned potentials and a fit to DFT's volumes"}, "values": {"filled_shells": {"In 5s": {"electrons_per_atom": 1.2, "centre_eV": -4.9, "lower_mark_eV": -8.9, "upper_mark_eV": -4.4}, "In 5p": {"electrons_per_atom": 1.9, "centre_eV": null, "lower_mark_eV": null, "upper_mark_eV": -0.9}, "Bi 6s": {"electrons_per_atom": 1.8, "centre_eV": -9.93, "lower_mark_eV": -10.7, "upper_mark_eV": -7.2}, "Bi 6p": {"electrons_per_atom": 4.1, "centre_eV": -1.05, "lower_mark_eV": -3.8, "upper_mark_eV": -0.2}}, "shares_within_0.3_eV_of_the_valence_band_top_percent": {"Bi 6p": 89, "In 5p": 1, "the rest": 10}, "shares_within_0.3_eV_of_the_conduction_band_bottom_percent": {"Bi 6p": 22, "Bi 6s": 13, "In 5s": 2, "the rest": 62}, "shares_of_the_highest_filled_state_percent": {"Bi 6p": 93, "the rest": 7}, "shares_of_the_lowest_empty_state_percent": {"Bi 6s": 17, "Bi 6p": 7, "In 5s": 2, "the rest": 75}}, "ground_state": {"method": "r²SCAN+rVV10", "program": "our DFT code", "energy_above_hull_meV_per_atom": 20, "magnetic_order": "none"}, "notes_on_the_results": {"notes": ["Part of In 5p lies far down, among the s bands, which pull its lower mark down to −10.2 eV, and can pull its centre too, which comes out at −3.17 eV, so neither is given as a value.", "At the conduction-band bottom the band is so light that few k-points lie near it, so the shares within 0.3 eV of it may be off by 10 points.", "The rest of the states lies in shells that aren't named, such as most elements' outer s, or in no orbital, as between the atoms. At the conduction-band bottom it is so large that the named shells are a poor description. Most metals' empty p shells aren't projected on, so their neighbours' counts and shares take in part of that weight.", "The remaining notes are on the crystal's structure and ground state.", "Spin–orbit coupling takes the ground state's density of states at the Fermi level from 0.00 to 0.11 per eV per atom."]}, "run_times": {"this_property": ["Our DFT code, r²SCAN+rVV10 single point with density of states (12 atoms, 4×4×4 k-mesh, 8×8×8 k-mesh for the density of states): 90 s on 16 vCPUs (Intel Xeon)."]}}